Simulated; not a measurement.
{"formula": "Sr2Ti2O5", "space_group": "Imma", "property": "surface energy and work function", "of": {"face": "(0 1 1)", "terminations": ["half a plane of Ti, with O at 0.50 Å, Sr at 0.62 Å, TiO2 at 1.37 Å, O at 1.77 Å, Sr at 2.00 Å and TiO2 at 2.68 Å beneath it as cut", "half a plane of Ti, with O at 0.50 Å, Sr at 0.62 Å, TiO2 at 1.36 Å, O at 1.77 Å, Sr at 2.01 Å and TiO2 at 2.56 Å beneath it as cut"]}, "method": {"name": "r²SCAN on a slab", "program": "dft", "known_error": "In our r²SCAN tests on four faces of Fe and Ni, work functions were 0.25 to 1.0 eV too low, and Fe's mean surface energy matched measurement; other magnets' are untested."}, "notes": ["The slab was started in the crystal's magnetic order, and no other was tried at the face.", "The surface stress is rough: in our test on one face of a metal, it went from 0.8 to 1.9 N/m with the mesh and the thickness.", "The moments are sizes, for each element's outermost atoms, however deep those lie. Each is within a sphere whose radius is about 0.4 of its atom's shortest bond, so a change in that bond at the face changes the value by that alone.", "The cut leaves half of one plane on each side, and a face that ends in a whole plane can have very different values.", "The cut breaks 17.3 Sr–O (2.60 to 2.77 Å) and 6.5 Ti–O (1.97 to 2.03 Å) bonds per nm², for the two new faces together.", "The slab's two sides differ, so its energy and stress are their means, and any pair of numbers is in the order of the terminations.", "The slab's atoms weren't shaken in DFT, so any distortion that orders the orbitals at the face may have been missed. In our tests with a U on six faces whose ions have a choice of orbitals, shaking lowered two surface energies, by 12 and 23%.", "The slab is bare and stoichiometric. A learned potential (PET-OMat) chose its cut and starting positions, from which r²SCAN relaxed it, with its middle held. A reconstruction may have been missed, and no other thickness was tried.", "The remaining notes are on the crystal's structure and ground state.", "Without a U, r²SCAN can turn an insulating oxide or halide with moments into a metal.", "r²SCAN can give a metal moments that are too large, or that the real one lacks, and can choose the wrong order."], "caution": "Some of these results are doubtful; see the notes after them.", "values": {"mean_surface_energy_J_per_m2": 1.17, "work_function_eV": [2.45, 2.46], "mean_tensile_surface_stress_averaged_over_directions_N_per_m": 0.5, "outer_atoms_move_out_from_slab_middle_A": [{"Ti": -0.39}, {"Ti": -0.39}], "moment_within_spheres_of_topmost_atoms_μB": [{"Ti": 0.04}, {"Ti": 0.04}], "their_moment_within_spheres_in_the_crystal_μB": [{"Ti": 0.28}, {"Ti": 0.28}]}, "structure": {"cell": {"a": 5.584, "b": 15.636, "c": 5.561}, "sites": [["Sr", "8h", 0, 0.1174, 0.4999], ["Ti", "4a", 0, 0, 0], ["Ti", "4e", 0, 0.25, 0.0188], ["O", "4c", 0.25, 0.25, 0.25], ["O", "8g", 0.25, 0.007, 0.25], ["O", "8h", 0, 0.1286, 0.9667]], "relaxed_in": "r²SCAN", "starting_structure": "a calculated one from the Open Quantum Materials Database", "slab": {"atoms": 72, "thickness_A": 10.5, "surface_cell": {"a": 8.75, "b": 11.17, "gamma": 108.6}}}, "ground_state": {"method": "r²SCAN", "program": "dft", "energy_above_hull_meV_per_atom": 70, "magnetic_order": "ferromagnetic", "kind_of_order_is_decided_in_this_method": false}, "notes_on_the_results": {"notes": ["Those differ slightly, which adds to the error of any difference between the runs, and can by itself fail a check.", "In r²SCAN+U (U = 1.4 eV on Ti) the crystal is a metal. Here it's relaxed and cut without the U, which our slabs keep only for closed shells, or for magnets with a clear gap. The slab's d or f electrons may still have settled in other orbitals than the crystal's, which isn't checked directly.", "Another cut of this face gives 1.21 J/m², as the mean of its two sides.", "The remaining notes are on the crystal's structure and ground state.", "Another structure of this formula, one from OQMD in space group P4/mmm, lies 7 meV per atom below the crystal.", "The magnetic order is undecided, since no other order was obtained on this structure.", "A distortion to a lower symmetry shifts atoms by up to 0.08 Å, which is averaged out in the structure that is given."]}, "run_times": {"this_property": ["The learned potential PET-OMat, first guess at the structure, which DFT may not use (18 atoms): 12 s on 4 vCPUs (AMD EPYC).", "The learned potential PET-OMat, screening and relaxations of candidate slabs, 4 runs (at most 96 atoms): from 1.8 min (1 face) to 5.6 min (13 faces) on 16 vCPUs (AMD EPYC), summing to 14 min.", "r²SCAN relaxation in a fixed cell (36 atoms, 49 k-points, spin-polarised, cell with vacuum, 7 steps): 24 min on 16 vCPUs (Intel Xeon).", "r²SCAN single point (36 atoms, 100 k-points, spin-polarised, cell with vacuum): 9.2 min on 16 vCPUs (Intel Xeon).", "r²SCAN single point, 9 runs (spin-polarised): from 8.6 min (36 atoms, 70 k-points, cell with vacuum) to 19 min (72 atoms, 35 k-points, cell with vacuum) on 16 vCPUs (Intel Xeon), summing to 2.1 h.", "r²SCAN relaxation in a fixed cell, 4 runs (spin-polarised, cell with vacuum): from 3.3 min (36 atoms, 35 k-points, 8 steps) to 44 min (72 atoms, 20 k-points, 20 steps) on 16 vCPUs, summing to 83 min.", "Together these used 68 vCPU-hours.", "These runs were for 5 cuts of its faces together."]}}